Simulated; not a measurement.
{"formula": "WMo15", "space_group": "Cmmm", "property": "electric field gradients and quadrupole couplings", "method": {"name": "r²SCAN", "program": "dft", "known_error": "In our tests on 74 crystals, 83 quadrupole couplings of various elements lay typically 10% from the measured ones, and within 25% four times in five, though small ones can be far off."}, "notes": ["Spin–orbit coupling is left out, which can move the gradients at and beside W. In our tests it moved some heavy elements' by next to nothing, and Bi's in Bi₂Se₃ by over half."], "caution": "Some of these results are doubtful; see the notes after them.", "values": {"sites": null}, "structure": {"cell": {"a": 6.304, "b": 8.916, "c": 8.915}, "sites": [["W", "2a", 0, 0, 0], ["Mo", "2b", 0.5, 0, 0], ["Mo", "2c", 0.5, 0, 0.5], ["Mo", "2d", 0, 0, 0.5], ["Mo", "4e", 0.25, 0.25, 0], ["Mo", "4f", 0.25, 0.25, 0.5], ["Mo", "8n", 0, 0.2496, 0.2501], ["Mo", "8o", 0.2502, 0, 0.2501]], "relaxed_in": "r²SCAN", "starting_structure": "a guess, made by putting other elements into another crystal's structure, and relaxing or resizing it with learned potentials"}, "ground_state": {"method": "r²SCAN", "program": "dft", "energy_above_hull_meV_per_atom": 3, "magnetic_order": "none"}, "notes_on_the_results": {"notes": ["The gradients are for atoms at rest. Vzz is the tensor's principal value of largest size, in 10²¹ V/m², and η its asymmetry. C_Q is the size of eQVzz/h, for ⁹⁵Mo, which has spin 5/2 and Q = −22 mb (Stone, IAEA, INDC(NDS)-0833, 2021). A site's number counts its element's sites in the structure's order. None is given as a value, since a gradient at Mo didn't settle.", "At Mo1, Vzz = +0.106 along b and η = 0.41, so ⁹⁵Mo has C_Q = 0.056 MHz and its highest NQR line at 0.016 MHz. A coarser mesh of k-points changes it by 30%.", "At Mo2, Vzz = −0.27 along b and η = 0.28, so ⁹⁵Mo has C_Q = 0.144 MHz and its highest NQR line at 0.043 MHz. A coarser mesh of k-points changes it by 13%.", "The gradient at Mo3 didn't settle, since its Vzz of about −0.07 changes by 0.05 on a coarser mesh of k-points.", "At Mo4, Vzz = −1.33 towards a neighbouring W and η = 0.08, so ⁹⁵Mo has C_Q = 0.706 MHz and its highest NQR line at 0.212 MHz. A coarser mesh of k-points changes it by 5%.", "The gradient at Mo5 didn't settle, since its Vzz of about −0.20 changes by 0.08 on a coarser mesh of k-points.", "The gradient at Mo6 didn't settle, since its Vzz of about −0.24 changes by 0.09 on a coarser mesh of k-points.", "At Mo7, Vzz = −0.74 along its bonds to Mo and W and η = 0.16, so ⁹⁵Mo has C_Q = 0.392 MHz and its highest NQR line at 0.117 MHz. A coarser mesh of k-points changes it by 10%.", "By Löwdin's projections, Mo2's d orbitals hold 5.23 electrons, and dxy + dx²−y² − (dxz + dyz)/2 − dz² is 0.00, with z along the axis of Vzz; Mo4's d orbitals hold 5.25 electrons, and dxy + dx²−y² − (dxz + dyz)/2 − dz² is −0.03, with z along the axis of Vzz; Mo7's d orbitals hold 5.24 electrons, and dxy + dx²−y² − (dxz + dyz)/2 − dz² is −0.01, with z along the axis of Vzz. These counts move charge from anions to cations, so they compare only between sites with like neighbours, and to about 0.03 electron. A positive imbalance makes Vzz more positive, but uneven p orbitals, which aren't counted, often outweigh it.", "Vzz at other sites: W −0.61. Vzz at W is unsure, since it changes much with the k-points.", "At another element's site that isn't called unsure, a coarser mesh of k-points may change the gradient by up to a quarter, or by 0.04 × 10²¹ V/m² where it is small."]}, "run_times": {"this_property": ["r²SCAN single point with electric field gradients, 2 runs (16 atoms): 13 s (360 k-points) and 29 s (800 k-points) on 16 vCPUs (AMD EPYC).", "r²SCAN single point (16 atoms, 864 k-points): 37 s on 16 vCPUs (AMD EPYC).", "Together these used 21 vCPU-minutes."]}}